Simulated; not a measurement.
{"formula": "Rh2GeSb", "space_group": "Pmn2_1", "property": "relaxed structure and formation energy", "method": {"name": "r²SCAN", "program": "dft", "known_error": "On compounds other than oxides and halides in our tests, it missed measured formation enthalpies by 0.06 eV per atom and volumes by 1.6% on average. Its competing phases and elements may have used any of our builds. Put on one zero, their energies agreed within 0.13 meV per atom in nine of ten, but about one magnetic run in fifty ended in another state."}, "notes": ["A learned potential took the relaxation's first steps, and DFT finished it. No distortion of lower symmetry was looked for, except any that an order of spins or orbitals brings, so the crystal may be unstable against one.", "The values with spin–orbit coupling rest on a further run, with no atom moved. All the others leave it out.", "The hull is built from a list of measured and predicted phases of these elements, in the same method. Most of those were relaxed by a learned potential and then loosely by DFT, which in a few left the potential's cell as it was.", "In our tests the cohesive energies of 22 transition metals missed by 0.4 eV per atom on average, and a compound carries its elements' errors in proportion.", "The states at the Fermi level are averaged over about 0.1 eV.", "A label such as Rh1 counts that element's sites, in the structure's order.", "The formation energy is relative to fcc Rh, diamond Ge and rhombohedral Sb."], "values": {"formation_energy_eV_per_atom": -0.552, "energy_above_hull_meV_per_atom": 17, "cohesive_energy_eV_per_atom": 4.88, "band_gap_eV": 0.0, "states_at_fermi_level_per_eV_per_atom": 0.15, "unenhanced_sommerfeld_coefficient_mJ_per_K2_per_mol_of_atoms": 0.36, "density_g_per_cm3": 9.83, "volume_Å3_per_atom": 16.89, "magnetic_order": "none", "formation_energy_with_spin_orbit_eV_per_atom": -0.546, "band_gap_with_spin_orbit_eV": 0.0, "states_at_fermi_level_with_spin_orbit_per_eV_per_atom": 0.16, "dimensions_of_bonding": 3, "is_polar": true, "nearest_neighbours_Å": {"Rh–Ge": 2.48, "Rh–Sb": 2.57}, "neighbours": {"Rh1": "3 Sb (1 at 2.57 and 2 at 2.59 Å), 3 Ge (2 at 2.58 and 1 at 2.71 Å) and 4 Rh (1 at 2.82, 1 at 3.02 and 2 at 3.15 Å)", "Rh2": "3 Ge (1 at 2.48 and 2 at 2.55 Å), 3 Sb (1 at 2.67 and 2 at 2.71 Å) and 4 Rh (1 at 2.82, 1 at 3.02 and 2 at 3.15 Å)", "Ge": "6 Rh at 2.48 to 2.71 Å and 2 Sb at 3.08 Å", "Sb": "6 Rh at 2.57 to 2.71 Å and 2 Ge at 3.08 Å"}, "shortest_distances_of_other_pairs_Å": {"Ge–Ge": 3.72, "Sb–Sb": 3.72}, "lowest_mixture_of_other_formulas": [{"formula": "Rh4Ge3Sb", "space_group": "Pmc2_1", "share_of_atoms": 0.667, "formation_energy_eV_per_atom": -0.571, "structure_is_from": "our own calculations"}, {"formula": "RhSb", "space_group": "Pnma", "share_of_atoms": 0.333, "formation_energy_eV_per_atom": -0.524, "structure_is_from": "the Materials Project"}], "energy_above_that_mixture_meV_per_atom": 3}, "structure": {"cell": {"a": 3.719, "b": 5.698, "c": 6.378}, "sites": [["Rh", "2a", 0, 0.238, 0], ["Rh", "2a", 0, 0.7558, 0.1015], ["Ge", "2a", 0, 0.0497, 0.3894], ["Sb", "2a", 0, 0.5626, 0.7203]], "relaxed_in": "r²SCAN", "before_relaxation": {"source": "a calculated one from the Open Quantum Materials Database", "space_group": "Pmn2_1", "cell": {"a": 3.729, "b": 5.754, "c": 6.422}, "sites": [["Rh", "2a", 0, 0.2379, 0], ["Rh", "2a", 0, 0.7554, 0.1054], ["Ge", "2a", 0, 0.0501, 0.3921], ["Sb", "2a", 0, 0.5636, 0.723]]}}, "notes_on_the_results": {"notes": ["The crystal lies 17 meV per atom above another structure of this formula, one built by analogy with a form of Rh₂GeP, in space group P2_1/c. That structure has a formation energy of −0.569 eV per atom and 16.8 Å³ per atom, and is listed with 16 atoms in its primitive cell. On its own mesh of k-points, that structure's gap is zero in r²SCAN.", "No lower state came from starting with parallel spins."]}, "run_times": {"relaxation_and_ground_state": ["The learned potential PET-MAD, first guess at the structure, which DFT may not use (8 atoms): 11 s on 4 vCPUs (AMD EPYC).", "r²SCAN single point, 5 runs (8 atoms): from 9 s (224 k-points, light settings) to 19 s (672 k-points) on 4 vCPUs, summing to 77 s.", "r²SCAN relaxation (8 atoms, 280 k-points, 7 steps): 19 s on 16 vCPUs (Intel Xeon).", "r²SCAN single point with band energies (8 atoms, 320 k-points, bands at 300 k-points): 20 s on 16 vCPUs (Intel Xeon).", "r²SCAN single point with density of states (8 atoms, 160 k-points, 1,280-point k-mesh for the density of states): 9 s on 16 vCPUs (Intel Xeon).", "r²SCAN+SOC single point with density of states (8 atoms, 160 k-points, 1,280-point k-mesh for the density of states): 38 s on 16 vCPUs (AMD EPYC).", "Together these used 29 vCPU-minutes."]}}